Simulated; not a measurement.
{"formula": "La2InO2", "space_group": "I4/mmm", "property": "Raman spectrum", "method": {"name": "harmonic modes at Γ, from force constants by displacements in r²SCAN", "program": "Our DFT code, with our own scripts for the modes and their symmetries", "known_error": "In our tests on 11 magnets with a gap, ten of them with a U, half of 62 measured Raman lines were met within 1.2%, and nine in ten within 3.8%."}, "notes": ["Only a few kinds of bond are examined in naming a mode's motion, so it may also stretch others.", "The magnetic order has less symmetry than the atoms, and the modes are averaged over its domains, so any splitting that it causes is left out.", "Scattering by magnons is left out.", "The remaining notes are on the crystal's structure and ground state.", "r²SCAN can choose the wrong magnetic order, or give one to a crystal that really has none."], "caution": "The crystal's structure or ground state is in some doubt; see the notes after the results.", "structure": {"cell": {"a": 4.119, "c": 14.016}, "sites": [["La", "4e", 0, 0, 0.3352], ["In", "2a", 0, 0, 0], ["O", "4d", 0, 0.5, 0.25]], "relaxed_in": "r²SCAN", "starting_structure": "a calculated one from the Alexandria database"}, "values": {"lines_allowed_by_symmetry": 4, "strongest_line_cm-1": null, "strongest_line_percent_of_area": null, "strongest_line_efficiency_1e-9_per_cm_per_sr": null, "total_efficiency_1e-9_per_cm_per_sr": null, "lines": [{"frequency_cm-1": 122, "symmetry": "Eg", "kinetic_energy_and_motion": "La 100%"}, {"frequency_cm-1": 190, "symmetry": "A1g", "kinetic_energy_and_motion": "La 100%"}, {"frequency_cm-1": 284, "symmetry": "B1g", "kinetic_energy_and_motion": "O 100%; stretches La–O"}, {"frequency_cm-1": 416, "symmetry": "Eg", "kinetic_energy_and_motion": "O 100%; stretches La–O"}], "optical_modes_by_where_symmetry_allows_them": {"Raman": "A1g + B1g + 2Eg", "infrared": "2A2u + 2Eu"}}, "ground_state": {"method": "r²SCAN", "program": "our DFT code", "energy_above_hull_meV_per_atom": 20, "magnetic_order": "antiferromagnetic"}, "repeats": [{"of": "the Raman spectrum", "report": ["Where the record gives no value, any figure that this repeat has for it isn't a value either.", "The lines weren't repeated. VASP's electrons settled in a metallic state, which needn't be their lowest."]}], "notes_on_the_results": {"notes": ["The lines' areas aren't calculated. Our DFT code gives a magnet's only in a GGA, and in PBEsol without a U this one has no gap, or almost none.", "A separate calculation of its harmonic spectrum, by frozen waves, found no imaginary mode at its own wavevectors.", "The remaining notes are on the crystal's structure and ground state.", "In r²SCAN, a gap as narrow as this crystal's is often half the real one, or less."]}, "run_times": {"this_property": ["Our DFT code, r²SCAN finite-difference Γ-point phonons with their ground state (10 atoms, 160 k-points, spin-polarised): 2.2 min on 16 vCPUs (AMD EPYC).", "Our DFT code, PBEsol single point (10 atoms, 36 k-points, spin-polarised): 20 s on 4 vCPUs (Intel Xeon).", "Together these used 36 vCPU-minutes."]}}